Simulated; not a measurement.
{"formula": "ZrZnAl", "space_group": "P-6m2", "property": "electric field gradients and quadrupole couplings", "method": {"name": "r²SCAN", "program": "dft", "known_error": "In our tests on 74 crystals, 83 quadrupole couplings of various elements lay typically 10% from the measured ones, and within 25% four times in five, though small ones can be far off."}, "notes": ["The gradients are for atoms at rest. Vzz is the tensor's principal value of largest size. A coupling is the size of eQVzz/h, for the isotope's tabulated quadrupole moment Q (Stone, IAEA, INDC(NDS)-0833, 2021)."], "caution": "Some of these results are doubtful; see the notes after them.", "structure": {"cell": {"a": 4.32, "c": 3.232}, "sites": [["Zr", "1a", 0, 0, 0], ["Zn", "1d", "1/3", "2/3", 0.5], ["Al", "1f", "2/3", "1/3", 0.5]], "relaxed_in": "r²SCAN", "starting_structure": "a calculated one from the Alexandria database"}, "values": {"sites": {"Zr": {"Vzz_1e21_V_per_m2": -11.6, "asymmetry": 0.0, "isotope": "91Zr", "quadrupole_coupling_size_MHz": 49.3, "highest_NQR_line_MHz": 14.8}, "Zn": {"Vzz_1e21_V_per_m2": 3.51, "asymmetry": 0.0, "isotope": "67Zn", "quadrupole_coupling_size_MHz": 10.3, "highest_NQR_line_MHz": 3.1}, "Al": {"Vzz_1e21_V_per_m2": 1.93, "asymmetry": 0.0, "Vzz_axis": "along c", "isotope": "27Al", "quadrupole_coupling_size_MHz": 6.85, "highest_NQR_line_MHz": 2.06}}}, "ground_state": {"method": "r²SCAN", "program": "dft", "energy_above_hull_meV_per_atom": 11, "magnetic_order": "none"}, "notes_on_the_results": {"notes": ["By Löwdin's projections, Al's p orbital along the axis of Vzz holds 0.83 electrons, and the two across it 1.00 each on average. These counts move charge from anions to cations, so they compare only between sites with like neighbours, and to about 0.03 electron. In our tests an imbalance of under 0.2 electron followed the gradient poorly.", "At Zr and Zn, a coarser mesh of k-points may change the gradient by up to a quarter, or by 0.04 × 10²¹ V/m² where it is small.", "The remaining notes are on the crystal's structure and ground state.", "The crystal lies 11 meV per atom above another structure of this formula, one built by analogy with a form of HfZnAl, in space group Imma."]}, "run_times": {"this_property": ["r²SCAN single point with electric field gradients (3 atoms, 23,660 k-points): 14 s on 16 vCPUs (AMD EPYC).", "r²SCAN single point with electric field gradients (3 atoms, 9,025 k-points): 16 s on 4 vCPUs (AMD EPYC).", "r²SCAN single point (3 atoms, 5,120 k-points): 14 s on 4 vCPUs (AMD EPYC).", "Together these used 5.7 vCPU-minutes."]}}